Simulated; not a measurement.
{"formula": "Li4AgNp3Se8", "space_group": "R-3m", "property": "Mössbauer parameters", "of": {"nucleus": "237Np"}, "method": {"name": "r²SCAN", "program": "dft", "known_error": "In our tests its isomer shifts missed 6 measured ones by 6 mm/s on average, of a range of 92."}, "notes": ["The parameters are for atoms at rest. They are calculated with harder PAW data than usual. Velocities are for the γ ray of 59.54 keV. The coupling is eQVzz, for the ground level's tabulated quadrupole moment Q of +3886 mb (Stone, IAEA, INDC(NDS)-0833, 2021).", "The isomer shift is against NpAl₂, from the density at the nucleus by a straight line that is fitted to the measured shifts of 6 sites. So few sites, of which only one is in a metal, make the known error itself unsure. The one of Np(VI) was missed by 16 mm/s when it was left out of the fit. We haven't compared this nucleus's calculated couplings with measured ones.", "Spin–orbit coupling is left out, which can move the gradients at and beside Np. In our tests it moved some heavy elements' by next to nothing, and Bi's in Bi₂Se₃ by over half.", "The gradients are those of the magnetic state, whose order, uneven filling of the orbitals or slight distortion can give a site a gradient or an asymmetry that the structure's symmetry forbids.", "A range runs over a site's atoms, which the magnetic state makes differ.", "The remaining notes are on the crystal's structure and ground state.", "A partly filled 5f shell has several states in r²SCAN, and a calculation can end in one that is up to 0.1 eV per atom above the lowest, with another gap and another ranking of the magnetic orders.", "The ground state's moments on neptunium are the spins alone, without the orbital moments that spin–orbit coupling brings. The real moments on neptunium, and their order, may be quite different, or they may vanish.", "r²SCAN puts the filled 5f levels of neptunium too high and the empty ones too low, which can close a gap, and then makes its magnetic order unreliable.", "r²SCAN can give a metal moments that are too large, or that the real one lacks, and can choose the wrong order."], "caution": "The crystal's structure or ground state is in some doubt; see the notes after the results.", "structure": {"cell": {"a": 8.162, "c": 19.453}, "sites": [["Li", "3a", 0, 0, 0], ["Li", "9e", 0.5, 0, 0], ["Ag", "3b", 0, 0, 0.5], ["Np", "9d", 0.5, 0, 0.5], ["Se", "6c", 0, 0, 0.2534], ["Se", "18h", 0.164, 0.836, 0.0823]], "relaxed_in": "r²SCAN", "starting_structure": "a calculated one from the Alexandria database"}, "values": {"sites": {"Np": {"isomer_shift_mm_per_s": {"from": 2, "to": 12}, "quadrupole_coupling_mm_per_s": null}}}, "ground_state": {"method": "r²SCAN", "program": "dft", "energy_above_hull_meV_per_atom": 24, "magnetic_order": "ferromagnetic", "kind_of_order_is_decided_in_this_method": false}, "notes_on_the_results": {"notes": ["At Np the calculation gives a quadrupole coupling eQVzz of −11.38 to +9.77 mm/s, from Vzz = −5.82 to +4.99 and η = 0.43 to 0.57, with Vzz in 10²¹ V/m².", "No quadrupole coupling is given as a value, since the f shell may be partly filled, and this calculation can't be relied on for which of its orbitals are filled.", "No hyperfine field is given, since at Np it usually comes mostly from the 5f electrons' orbital moment, which needs spin–orbit coupling.", "The remaining notes are on the crystal's structure and ground state.", "A distortion to a lower symmetry strains the crystal by up to 0.4% and shifts atoms by up to 0.06 Å, which is averaged out in the structure that is given.", "Spin–orbit coupling takes the ground state's density of states at the Fermi level from 0.23 to 0.40 per eV per atom."]}, "run_times": {"this_property": ["r²SCAN single point with electric field gradients, 2 runs (32 atoms, spin-polarised, 800 eV cutoff): 17 min (75 k-points) and 34 min (192 k-points) on 32 vCPUs."]}}